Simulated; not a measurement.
{"formula": "Mg3Pt2Si4", "space_group": "C2/m", "property": "relaxed structure and formation energy", "method": {"name": "r²SCAN", "program": "dft", "known_error": "On alloys and other crystals with few anions or none in our tests, it missed measured formation enthalpies by 0.05 eV per atom and volumes by 1.5% on average. Its competing phases and elements may have used any of our builds. Put on one zero, their energies agreed within 0.13 meV per atom in nine of ten, but about one magnetic run in fifty ended in another state."}, "notes": ["A learned potential took the relaxation's first steps, and DFT finished it. No distortion of lower symmetry was looked for, except any that an order of spins or orbitals brings, so the crystal may be unstable against one.", "The values with spin–orbit coupling rest on a further run, with no atom moved. All the others leave it out.", "The hull is built from a list of measured and predicted phases of these elements, in the same method. Most of those were relaxed by a learned potential and then loosely by DFT, which in a few left the potential's cell as it was.", "In our tests the cohesive energies of 22 transition metals missed by 0.4 eV per atom on average, and a compound carries its elements' errors in proportion.", "The states at the Fermi level are averaged over about 0.1 eV.", "A label such as Mg1 counts that element's sites, in the structure's order.", "The formation energy is relative to hcp Mg, fcc Pt and diamond Si.", "Our list of phases has no other structure of this formula, so none was compared."], "structure": {"cell": {"a": 9.45, "b": 4.145, "c": 8.094, "beta": 107.07}, "sites": [["Mg", "2a", 0, 0, 0], ["Mg", "4i", 0.3654, 0, 0.3085], ["Pt", "4i", 0.3423, 0, 0.6834], ["Si", "4i", 0.1011, 0, 0.434], ["Si", "4i", 0.2782, 0, 0.9423]], "relaxed_in": "r²SCAN", "before_relaxation": {"source": "a calculated one from the Alexandria database", "space_group": "C2/m", "cell": {"a": 9.486, "b": 4.11, "c": 8.287, "beta": 106.97}, "sites": [["Mg", "2a", 0, 0, 0], ["Mg", "4i", 0.3671, 0, 0.3077], ["Pt", "4i", 0.3408, 0, 0.6838], ["Si", "4i", 0.1014, 0, 0.4378], ["Si", "4i", 0.2811, 0, 0.9413]]}}, "values": {"formation_energy_eV_per_atom": -0.466, "energy_above_hull_meV_per_atom": 94, "cohesive_energy_eV_per_atom": 4.37, "band_gap_eV": 0.0, "states_at_fermi_level_per_eV_per_atom": 0.27, "unenhanced_sommerfeld_coefficient_mJ_per_K2_per_mol_of_atoms": 0.64, "density_g_per_cm3": 6.31, "volume_Å3_per_atom": 16.84, "magnetic_order": "none", "formation_energy_with_spin_orbit_eV_per_atom": -0.458, "band_gap_with_spin_orbit_eV": 0.0, "states_at_fermi_level_with_spin_orbit_per_eV_per_atom": 0.28, "dimensions_of_bonding": 3, "is_polar": false, "nearest_neighbours_Å": {"Pt–Si": 2.35, "Mg–Pt": 2.74, "Mg–Si": 2.8}, "neighbours": {"Mg1": "8 Si (2 at 2.80, 4 at 2.89 and 2 at 3.36 Å) and 4 Pt at 3.29 Å", "Mg2": "4 Pt (1 at 2.74, 2 at 2.87 and 1 at 3.11 Å) and 8 Si at 2.83 to 2.99 Å", "Pt": "4 Si (1 at 2.35, 2 at 2.40 and 1 at 2.56 Å) and 6 Mg at 2.74 to 3.29 Å", "Si1": "3 Pt (2 at 2.40 and 1 at 2.56 Å), 1 Si at 2.45 Å and 6 Mg (5 at 2.89 to 2.99 and 1 at 3.36 Å)", "Si2": "1 Pt at 2.35 Å, 2 Si at 2.40 Å and 6 Mg at 2.80 to 2.94 Å"}, "shortest_distances_of_other_pairs_Å": {"Mg–Mg": 3.38, "Pt–Pt": 3.62}, "lowest_mixture_of_other_formulas": [{"formula": "Mg3Pt2Si2", "space_group": "Pbcm", "share_of_atoms": 0.778, "formation_energy_eV_per_atom": -0.721, "structure_is_by_analogy": true}, {"formula": "Si", "share_of_atoms": 0.222}], "energy_above_that_mixture_meV_per_atom": 94}, "notes_on_the_results": {"notes": ["No moments survive from a start with parallel spins.", "Its electrons could fill whole bands, but these overlap the next by at least 1.75 eV."]}, "run_times": {"relaxation_and_ground_state": ["The learned potential PET-MAD, first guess at the structure, which DFT may not use (9 atoms): 10 s on 4 vCPUs (AMD EPYC).", "r²SCAN single point, 2 runs (9 atoms): 13 s (72 k-points, spin-polarised) and 14 s (240 k-points, light settings) on 4 vCPUs (Intel Xeon).", "r²SCAN single point, 2 runs (9 atoms): 9 s (576 k-points) and 9 s (240 k-points, spin-polarised, light settings) on 16 vCPUs (Intel Xeon).", "r²SCAN relaxation, 2 runs (9 atoms): 10 s (240 k-points, 7 steps) and 18 s (576 k-points, 6 steps) on 16 vCPUs (Intel Xeon).", "r²SCAN single point with band energies (9 atoms, 320 k-points, bands at 432 k-points): 9 s on 16 vCPUs (Intel Xeon).", "r²SCAN single point with density of states (9 atoms, 144 k-points, 1,152-point k-mesh for the density of states): 12 s on 16 vCPUs (Intel Xeon).", "r²SCAN+SOC single point with density of states (9 atoms, 144 k-points, 1,152-point k-mesh for the density of states): 29 s on 16 vCPUs (Intel Xeon).", "Together these used 28 vCPU-minutes."]}}